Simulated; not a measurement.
{"formula": "HfNiGe", "space_group": "Pnma", "property": "relaxed structure and formation energy", "method": {"name": "r²SCAN", "program": "dft", "known_error": "On alloys and other crystals with few anions or none in our tests, it missed measured formation enthalpies by 0.05 eV per atom and volumes by 1.5% on average. Its competing phases and elements may have used one too. Put on one zero, their energies agreed within 0.13 meV per atom in nine of ten, but about one magnetic run in fifty ended in another state."}, "notes": ["The values with spin–orbit coupling rest on a further run, with no atom moved. All the others leave it out.", "The hull is built from a list of measured and predicted phases of these elements, in the same method. Most of those were relaxed by a learned potential and then loosely by DFT, which in a few left the potential's cell as it was.", "In our tests the cohesive energies of 22 transition metals missed by 0.4 eV per atom on average, and a compound carries its elements' errors in proportion.", "The states at the Fermi level are averaged over about 0.1 eV.", "The formation energy is relative to hcp Hf, ferromagnetic fcc Ni and diamond Ge.", "A real form can lie above another if it is made at high pressure or temperature. DFT can also misrank two forms, as r²SCAN puts rutile above anatase, and hcp Co above bcc."], "values": {"formation_energy_eV_per_atom": -0.765, "energy_above_hull_meV_per_atom": 37, "cohesive_energy_eV_per_atom": 5.73, "band_gap_eV": 0.0, "states_at_fermi_level_per_eV_per_atom": 0.12, "unenhanced_sommerfeld_coefficient_mJ_per_K2_per_mol_of_atoms": 0.29, "density_g_per_cm3": 11.33, "volume_Å3_per_atom": 15.13, "magnetic_order": "none", "formation_energy_with_spin_orbit_eV_per_atom": -0.765, "band_gap_with_spin_orbit_eV": 0.0, "states_at_fermi_level_with_spin_orbit_per_eV_per_atom": 0.13, "dimensions_of_bonding": 3, "is_polar": false, "nearest_neighbours_Å": {"Ni–Ge": 2.4, "Hf–Ge": 2.72}, "neighbours": {"Hf": "5 Ge (2 at 2.72, 1 at 2.74 and 2 at 2.77 Å), 6 Ni at 2.82 to 3.08 Å and 4 Hf (2 at 3.36 and 2 at 3.38 Å)", "Ni": "4 Ge (2 at 2.40, 1 at 2.46 and 1 at 2.49 Å), 2 Ni at 2.79 Å and 6 Hf at 2.82 to 3.08 Å", "Ge": "4 Ni (2 at 2.40, 1 at 2.46 and 1 at 2.49 Å) and 5 Hf (2 at 2.72, 1 at 2.74 and 2 at 2.77 Å)"}, "shortest_distances_of_other_pairs_Å": {"Ge–Ge": 3.79}, "lowest_mixture_of_other_formulas": [{"formula": "Hf3Ni2Ge3", "space_group": "Cmcm", "share_of_atoms": 0.615, "formation_energy_eV_per_atom": -0.739, "structure_is_by_analogy": true}, {"formula": "Hf3Ni4Ge4", "space_group": "Immm", "share_of_atoms": 0.282, "formation_energy_eV_per_atom": -0.687, "structure_is_from": "the Materials Project"}, {"formula": "HfNi3", "space_group": "R-3m", "share_of_atoms": 0.103, "formation_energy_eV_per_atom": -0.498, "structure_is_from": "the Materials Project"}], "energy_above_that_mixture_meV_per_atom": -66}, "structure": {"cell": {"a": 6.49, "b": 3.848, "c": 7.269}, "sites": [["Hf", "4c", 0.0184, 0.25, 0.1902], ["Ni", "4c", 0.1389, 0.25, 0.5622], ["Ge", "4c", 0.2652, 0.25, 0.8851]], "relaxed_in": "r²SCAN", "before_relaxation": {"source": "a calculated one from the Materials Project", "space_group": "Pnma", "cell": {"a": 6.479, "b": 3.845, "c": 7.259}, "sites": [["Hf", "4c", 0.0183, 0.25, 0.1901], ["Ni", "4c", 0.1395, 0.25, 0.5623], ["Ge", "4c", 0.2651, 0.25, 0.8849]]}}, "notes_on_the_results": {"notes": ["DFT reaches this structure both by itself and after a learned potential has taken the relaxation's first steps. No distortion of lower symmetry was looked for, except any that an order of spins or orbitals brings, so the crystal may be unstable against one.", "The crystal lies 37 meV per atom above another structure of this formula, one built by analogy with a form of HfNiSn, in space group F-43m. That structure has a formation energy of −0.802 eV per atom and 16.4 Å³ per atom, and is listed with 3 atoms in its primitive cell. On its own mesh of k-points, that structure's gap is 0.7 eV in r²SCAN (a full calculation, which looks between those k-points, may find it up to 1 eV narrower, or closed).", "The relaxed crystal is itself among the listed phases, one from the Materials Project, and the Materials Project or the COD lists a sample in its space group.", "No lower state came from starting with parallel spins.", "It has no gap, as the valence and conduction bands overlap, by at least 0.32 eV.", "With spin–orbit coupling it has no gap, as the valence and conduction bands overlap by at least 0.31 eV. Without it there is none, as they overlap by at least 0.32 eV. The two overlaps come from different k-points, so a change in them needn't all be the coupling's."]}, "run_times": {"relaxation_and_ground_state": ["r²SCAN single point, 5 runs (12 atoms): from 11 s (200 k-points, light settings) to 35 s (200 k-points, spin-polarised, light settings) on 4 vCPUs (AMD EPYC), summing to 1.9 min.", "r²SCAN single point (12 atoms, 500 k-points): 9 s on 16 vCPUs (AMD EPYC).", "r²SCAN relaxation (12 atoms, 224 k-points, 7 steps): 20 s on 16 vCPUs (AMD EPYC).", "r²SCAN relaxation (12 atoms, 90 k-points, 4 steps): 14 s on 4 vCPUs (AMD EPYC).", "r²SCAN single point with band energies, 2 runs (12 atoms, 240 k-points): 12 s (bands at 238 k-points) and 33 s (bands at 691 k-points) on 16 vCPUs (AMD EPYC).", "r²SCAN single point with band energies, 2 runs (12 atoms, 240 k-points): 20 s (bands at 14 k-points) and 26 s (bands at 31 k-points) on 4 vCPUs (AMD EPYC).", "r²SCAN single point with density of states (12 atoms, 108 k-points, 864-point k-mesh for the density of states): 15 s on 16 vCPUs (AMD EPYC).", "r²SCAN+SOC single point with density of states (12 atoms, 108 k-points, 864-point k-mesh for the density of states): 3.7 min on 16 vCPUs (AMD EPYC).", "r²SCAN+SOC single point with band energies (12 atoms, 108 k-points, bands at 14 k-points): 14 s on 16 vCPUs (AMD EPYC).", "Together these used 98 vCPU-minutes."]}}